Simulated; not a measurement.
{"formula": "Sr2GeO4", "space_group": "Pna2_1", "property": "point defect", "of": {"defect": "Sm on Sr's site", "site": ["Sr", "4a", 0.1286, 0.728, 0.7721]}, "method": {"name": "r²SCAN supercell at one k-point, searched from several starting structures in PBEsol, corrected for its size, and set against HSE06's band edges, with the 4f electrons of Sm held in the core, as many as Sm³⁺ has", "program": "VASP 6.6.1, with our DFT code for the band edges and the permittivity, and pydefect 0.10.1 for the correction", "known_error": "This sort of defect wasn't checked systematically, but donors' levels deeper than 0.1 eV were 0.4 eV from measured ones on average, and anion vacancies' 0.6 eV; any level at which the 4f shell of Sm gains or loses an electron is missing, and so is any charge that needs one; formation energies were 0.5 eV off for Schottky and Frenkel pairs, nearly all in halides, and a like calculation of neutral oxygen vacancies was 0.8 eV off."}, "notes": ["Only the nearest neighbours are listed, so longer bonds may be left out.", "The remaining notes are on the crystal's structure and ground state.", "The gap in r²SCAN is typically 20 to 30% too narrow, by our tests."], "caution": "Some of these results are doubtful; see the notes after them.", "structure": {"cell": {"a": 14.306, "b": 5.877, "c": 9.936}, "sites": [["Sr", "4a", 0.0442, 0.2237, 0], ["Sr", "4a", 0.1209, 0.203, 0.3672], ["Sr", "4a", 0.1286, 0.728, 0.7721], ["Sr", "4a", 0.2035, 0.7088, 0.142], ["Ge", "4a", 0.0207, 0.2723, 0.6536], ["Ge", "4a", 0.2355, 0.7188, 0.486], ["O", "4a", 0.005, 0.0458, 0.7651], ["O", "4a", 0.0301, 0.4782, 0.2221], ["O", "4a", 0.0433, 0.7865, 0.0051], ["O", "4a", 0.1232, 0.82, 0.5186], ["O", "4a", 0.1364, 0.3313, 0.6134], ["O", "4a", 0.2025, 0.1444, 0.135], ["O", "4a", 0.2038, 0.4652, 0.9305], ["O", "4a", 0.2478, 0.5074, 0.3624]], "relaxed_in": "r²SCAN", "starting_structure": "a calculated one from the Materials Project"}, "values": {"stable_charges": null, "transition_levels": null, "formation_energy_with_fermi_level_at_valence_band_top_eV": null, "formation_energy_with_fermi_level_in_mid_gap_eV": null}, "ground_state": {"method": "r²SCAN", "program": "our DFT code", "energy_above_hull_meV_per_atom": 0, "magnetic_order": "none"}, "notes_on_the_results": {"notes": ["Charges from +1 to −1 were calculated, in a supercell of 112 atoms whose images lie 11.5 Å apart. There, at one mean-value k-point, away from Γ, VASP relaxed ten defect structures with PBEsol, and then, with r²SCAN, the best at each charge that the defect held. A relaxation stops, often at its first step in the second functional, once it is predicted to gain under 4 meV more in the first or 8 meV in the second, and that gain is counted. One that runs out of steps may have up to 50 meV left. The size correction (after Kumagai and Oba) uses a static permittivity of 12.1 to 13.5 by axis. Of three sites it is on the one that is lowest at a charge of +1, by 0.09 and 0.42 eV in PBEsol. Its other charges were started only there, and on another site its levels may differ. Of the four sites that Sr has, only three were calculated.", "The band edges are HSE06's, by our DFT code, 5.5 eV apart. Aligned by the mean electrostatic potential, HSE06's valence-band top lies 0.80 eV below r²SCAN's, and its conduction-band bottom 0.21 eV above r²SCAN's, whose gap is 4.46 eV with the supercell's settings. Unless it is said below, a deep level stays put while those edges move, so its depth changes by that edge's shift.", "The defect's levels aren't settled, since at a charge of −1 the whole cell rearranged. Started from the same rearrangement, the perfect supercell gains nothing that matters in PBEsol, so the rearrangement is the defect's own, and reaches too far for this cell.", "The study goes on without counting those runs of the defect, so none of the numbers below is settled. That leaves no calculated state at a charge of −1, though one there may be stable. It may lie far lower, so any formation energy below may be far too high, and any charge beyond those that were calculated is a guess. As the Fermi level rises through the gap, the defect's charge goes from +1 to 0. (+1/0) lies 4.39 eV above the valence-band top and 1.08 eV below the conduction-band bottom: its electron traps itself on and around one Ge (one with 4 O neighbours). That comes from the closed shell's own orbital, counted from the band edge, which avoids the self-interaction that spreads such a carrier. This level moves with that edge, so HSE06's shift is no part of its depth. In our tests an electron that spreads this far over its neighbours came out up to 1 eV deeper than in HSE06, where that charge often wasn't stable.", "At a charge of +1, it has 8 O at 2.33 to 2.72 Å, where Sr had 8 O at 2.45 to 2.82 Å. At a charge of 0 the defect has the trapped electron. 32% of its orbital is on one Ge, with 52% in all on three O nearby. The Ge's 4 bonds to O, of 1.76 to 1.80 Å, lengthen by between 0.06 and 0.14 Å. The Ge moves 0.32 Å relative to those neighbours.", "Formation energy, not settled: −0.52 eV with the Fermi level in mid-gap (−3.25 eV at the valence-band top and 1.14 eV at the conduction-band bottom), under the conditions of growth that favour the defect most, with chemical potentials, counted from the elements at 0 K, of −4.41 eV for Sm and −3.05 eV for Sr, in equilibrium with elemental Ge and solid Sm₄GeO₈ (structure by analogy). Where the energy is below zero, the defect would form until it had moved the Fermi level.", "At a charge of 0 the defect can capture a hole from the valence-band top, which frees 4.39 eV. Its luminescence isn't settled, since its levels aren't, so these numbers are only for information. The atoms then move, by 5.9 amu^½ Å in mass-weighted distance, and give 2.21 eV to phonons, so the emission peaks at 2.18 eV. Of that relaxation, 0.36 eV is the correction for the cell's size, mostly for the ions' polarisation beyond it. The motion and its forces are only those within the cell. By the forces that set off that motion, the phonons' mean energy is 49 meV, and so the Huang–Rhys factor is 45. That makes the band 0.78 eV wide at half its height in the cold, and 0.90 eV at 300 K. The two states' parabolas cross 0.54 eV up, which is the classical barrier to capture without light. Any error in HSE06's gap passes into these energies.", "At a charge of −1 at least one starting structure didn't settle, or rearranged the whole cell, and is left out. The 4f electrons of Sm are held in the core, so any band edge, level or trapping that they would bring is left out. At a charge of −1 the extra electrons spread widely from each of the search's usual starting structures that settled in PBEsol, whose conduction band lies too low. So four distorted starting structures were relaxed again at a k-point where that band lies 0.64 eV higher. The lowest structure that kept those electrons localised is the best at that charge back at the usual k-point, but its distortion reaches too far for this cell. A DX centre isn't ruled out.", "These further numbers aren't settled. A state at a charge of −1 isn't counted, since the whole cell rearranged. If it is counted, then by r²SCAN's own states, at +1 and −1, without the trapped one, (+1/−1) lies 1.02 eV below the conduction-band bottom."]}, "run_times": {"this_property": ["Our DFT code, r²SCAN single point (56 atoms, 12 k-points): 36 s on 4 vCPUs (AMD EPYC).", "Our DFT code, HSE06 single point (56 atoms, 8 k-points): 2.8 min on 32 vCPUs (AMD EPYC).", "Our DFT code, r²SCAN single point with band energies (56 atoms, 30 k-points, bands at 4 k-points): 22 s on 16 vCPUs (AMD EPYC).", "Our DFT code, r²SCAN DFPT Γ-point phonons, permittivity and Born charges with their ground state (56 atoms, 12 k-points, further k-points of its own for the field's response): 6.8 min on 16 vCPUs (AMD EPYC).", "pydefect, finite-size charge corrections, 18 runs: 2 to 5 s each on 4 vCPUs, summing to 47 s.", "Its runs, timed or not, include those on the perfect crystal, and any on an element, but not those behind its hull of competing phases."]}}